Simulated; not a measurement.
{"formula": "ZnO", "space_group": "F-43m", "property": "band gap", "method": {"name": "HSE06, without phonons or spin–orbit coupling, but for the values that name the coupling", "program": "dft", "known_error": "In our tests on 31 oxides and halides of Zn, Cd, Ga, In, Ge, Sn or Sb, HSE06's gap was nearly always narrower than the measured one, by 0.55 eV on average."}, "notes": ["The remaining notes are on the crystal's structure and ground state.", "A real form can lie above another if it is made at high pressure or temperature. DFT can also misrank two forms, as r²SCAN puts rutile above anatase, and hcp Co above bcc."], "caution": "The crystal's structure or ground state is in some doubt; see the notes after the results.", "structure": {"cell": {"a": 4.553}, "sites": [["Zn", "4a", 0, 0, 0], ["O", "4c", 0.25, 0.25, 0.25]], "relaxed_in": "r²SCAN", "starting_structure": "a calculated one from the Materials Project"}, "values": {"band_gap_eV": 2.41, "gap_type": "direct", "valence_top_at": "Γ", "conduction_bottom_at": "Γ", "least_direct_gap_eV": 2.41, "band_gap_with_spin_orbit_eV": 2.38}, "measured": ["Measured: band gap 3.27 eV (zinc blende)."], "ground_state": {"method": "r²SCAN", "program": "dft", "energy_above_hull_meV_per_atom": 9, "band_gap_eV": 1.13, "magnetic_order": "none"}, "notes_on_the_results": {"notes": ["The gap with spin–orbit coupling is HSE06's, less the 0.03 eV that the coupling takes from the gap in r²SCAN on this structure.", "The remaining notes are on the crystal's structure and ground state.", "The crystal lies 9 meV per atom above another structure of this formula, a measured one (COD 2300450) in space group P6_3mc."]}, "run_times": {"this_property": ["HSE06 single point (2 atoms, 9×9×9 k-mesh): 3 s on 16 vCPUs (AMD EPYC).", "r²SCAN+SOC single point with band energies (2 atoms, 7×7×7 k-mesh, with a search for the band edges): 10 s on 4 vCPUs (Intel Xeon).", "Together these used 88 vCPU-seconds.", "Of these, the runs added for a study of the band edges with spin–orbit coupling used 40 vCPU-seconds."]}}